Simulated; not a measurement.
{"material": "amorphous SiO₂/largely crystalline HfO₂ with an oxide layer of 50% Ca and 50% V", "family": "dipole layers between amorphous silica and largely crystalline hafnia", "design": {"dopant": "V", "codopant": "Ca", "share": 50}, "added_cations_1e14_per_cm2": {"Ca": 3.63, "V": 3.63}, "method": "Learned potentials made this structure. NEP89 quenched the two films, and PET-MAD relaxed them, and then, with every mass set to 25 u, melted the middle of the stack at 5000 K, held it at 3200 K for 4.5 ps, cooled it to 1400 K in 9 ps and then to 100 K, and relaxed it. r²SCAN at 500 eV (PAW, Γ point, dipole correction) then relaxed it for up to 12 steps, towards 0.12 eV/Å. Atoms tagged 0 stayed where the potentials put them, and those tagged 2 moved as one body. The undoped stacks' and crystalline oxides' values were calculated beforehand in the DFT code, with the same PAW files. A threshold shift is the vacuum step of a blank, which is the same stack with a layer of HfO₂, less this stack's.", "check_against_measurements": "This method missed its check: for six elements, differences between mean shifts were 0.32 V off, where 0.25 was allowed and predicting no change gives 0.44. That supports a large change's direction, and not its size. The other quantities are unchecked. No measured shift was compared for Ca. No measured shift was compared for V.", "limits": "There is no silicon channel, gate metal or fixed charge, and the layer was put at the interface by hand. The potentials have no explicit long-range electrostatics. PET-MAD's energies favour large dipoles more than r²SCAN's do, so it probably exaggerates differences between layers. The slab's free faces can set its gap. The melt's height is fixed by an assumed volume for each oxide, which the added thickness mostly repeats.", "note": "This is one small glass. Its step scatters from glass to glass by 0.6 to 1.2 V, depending on the layer, so only the mean of many is a prediction. A state's shares are as the DFT code divides it among the atoms, and another division would give other shares.", "zero_of_the_shifts": "The blank only adds HfO₂ to HfO₂, which should shift nothing, yet its vacuum step lies 0.26 ± 0.05 V from that of the stack with no layer, for an unknown cause. So the zero of these shifts is unsure by about that much, and those from the blank were mostly more negative than the measured ones.", "threshold_shift_of_all_cells_V": {"mean": -0.454, "standard_error": 0.074, "cells": 126, "mean_from_the_stack_with_no_layer": -0.197}, "r2SCAN": {"vacuum_step_hafnia_less_silica_eV": -1.968, "slab_gap_eV": 2.311, "highest_filled_state_shares": {"O": 0.94, "Si": 0.04, "Hf": 0.0, "Ca": 0.01, "V": 0.01}, "lowest_empty_state_shares": {"O": 0.26, "Si": 0.0, "Hf": 0.04, "Ca": 0.01, "V": 0.7}, "threshold_shift_V": 1.421, "largest_force_left_eV_per_angstrom": 0.094, "dopants": {"Ca": {"effective_coordination_number": 4.41, "oxygen_bond_angstrom": 2.33, "share_of_its_oxygens_on_Si": 0.46, "share_of_its_oxygens_on_Hf": 0.38}, "V": {"effective_coordination_number": 3.82, "oxygen_bond_angstrom": 1.703, "share_of_its_oxygens_on_Si": 0.31, "share_of_its_oxygens_on_Hf": 0.38}}, "Si_O_Si_bridges": 43, "oxygens_on_one_Si": 10, "O_O_bonds": 0}, "structure_from_the_learned_potentials": {"cell_angstrom": [10.5, 10.5, 29.0], "elements": "O O Si Si O O O O O Si O O O Si Si Si O O Si O Si O O Si O Si O Si O O O O O O O Si Si O Si O Si Si Si O O O Si Si O Si O O O O Si O O Si O O O O O O Si O O O O O Si O Hf O O O O Hf Hf Hf O O O O O Hf O Hf O Hf O O O O Hf Hf O O Hf O O O Hf Hf Hf O O O O Hf O O Hf O O Hf Hf O O O O O O O O Hf O Hf O O O O Hf O O O Hf Hf O Hf O O Hf O O Ca O O O Ca O O V O O O O V O V O O V Ca O Ca", "tags": "0101110001010011111010110011101101100000001000010100000110111011010100112212122211112121211122221212111212221122211211221221111211121221222112121111111111111111111111", "positions_angstrom": [[4.548, 9.423, 6.056], [9.868, 3.451, 9.132], [1.286, 8.733, 8.665], [0.677, 2.553, 9.533], [4.881, 10.046, 12.441], [3.727, 0.404, 10.166], [8.358, 1.677, 8.226], [8.595, 7.397, 7.519], [8.01, 4.345, 7.331], [4.457, 6.777, 10.047], [7.079, 8.586, 5.566], [0.708, 1.497, 10.811], [4.397, 6.359, 8.443], [4.321, 5.8, 6.946], [8.012, 1.732, 12.108], [3.752, 9.749, 11.328], [9.072, 9.022, 9.564], [2.132, 5.58, 14.409], [7.519, 6.855, 11.107], [0.946, 1.65, 8.208], [9.356, 7.54, 8.935], [2.76, 8.645, 7.977], [5.963, 1.392, 9.453], [8.681, 4.48, 12.692], [8.089, 6.135, 5.34], [7.242, 4.876, 5.987], [8.123, 0.536, 10.964], [4.387, 1.734, 9.528], [4.061, 2.029, 13.785], [6.336, 0.711, 5.084], [6.012, 6.722, 10.518], [3.898, 8.237, 10.624], [6.229, 2.314, 7.123], [8.527, 3.238, 11.648], [8.296, 4.158, 14.197], [0.662, 1.818, 6.597], [0.393, 9.435, 5.99], [3.767, 2.085, 8.058], [6.037, 2.273, 5.526], [2.039, 2.406, 6.021], [8.977, 3.139, 7.795], [6.831, 1.205, 8.124], [0.987, 10.434, 11.254], [0.237, 0.528, 5.691], [6.647, 10.227, 7.503], [4.456, 2.57, 5.385], [3.451, 2.866, 6.64], [8.752, 9.556, 11.074], [1.895, 8.942, 5.548], [3.008, 4.071, 10.786], [9.952, 2.892, 6.512], [6.951, 3.549, 5.014], [3.434, 4.455, 6.923], [9.718, 8.455, 5.397], [8.378, 7.651, 5.932], [4.206, 3.034, 10.477], [3.54, 5.608, 10.734], [3.227, 8.516, 6.403], [10.178, 9.709, 11.875], [2.377, 3.8, 12.258], [2.302, 10.006, 12.153], [3.613, 6.975, 6.076], [10.281, 4.999, 12.628], [7.738, 5.769, 12.283], [6.135, 9.835, 6.006], [8.628, 6.514, 9.956], [0.512, 7.299, 8.841], [7.811, 8.364, 11.694], [0.296, 9.447, 7.603], [5.799, 5.492, 6.38], [3.161, 5.266, 15.724], [1.384, 9.624, 9.934], [1.454, 0.14, 22.456], [5.289, 8.894, 21.977], [9.186, 7.141, 20.098], [0.086, 0.144, 23.929], [1.233, 7.128, 20.305], [9.291, 1.89, 23.556], [1.453, 7.14, 22.455], [9.291, 8.888, 23.559], [7.033, 3.562, 16.525], [9.186, 10.472, 19.584], [6.469, 0.18, 20.301], [3.476, 2.289, 18.95], [5.334, 7.143, 23.935], [7.851, 7.031, 18.549], [8.146, 0.14, 23.985], [2.113, 3.709, 18.39], [2.566, 1.89, 22.172], [10.218, 5.324, 19.864], [4.11, 8.839, 15.145], [3.538, 5.077, 18.907], [0.086, 7.143, 23.93], [8.146, 3.64, 23.983], [4.038, 8.888, 23.56], [6.702, 7.14, 22.461], [1.004, 1.891, 18.271], [0.038, 5.396, 21.972], [2.546, 7.04, 18.614], [7.814, 1.89, 22.173], [10.401, 8.394, 15.268], [9.637, 8.238, 17.951], [7.547, 3.675, 18.412], [1.453, 3.64, 22.456], [5.29, 8.854, 19.821], [8.145, 7.139, 23.986], [5.334, 0.142, 23.934], [7.815, 5.391, 22.172], [6.235, 1.113, 14.747], [5.122, 1.742, 19.926], [7.816, 8.889, 22.173], [5.334, 3.642, 23.935], [4.038, 5.389, 23.561], [2.795, 6.624, 16.574], [1.129, 3.642, 20.277], [4.039, 1.889, 23.562], [7.574, 0.282, 18.231], [6.508, 7.11, 20.341], [0.039, 8.894, 21.973], [5.288, 5.395, 21.978], [3.978, 7.261, 20.078], [0.086, 3.641, 23.928], [2.893, 3.641, 23.983], [4.23, 8.48, 17.973], [6.957, 8.848, 18.618], [10.119, 1.869, 19.784], [1.609, 8.953, 18.473], [6.703, 0.139, 22.462], [6.134, 3.659, 20.206], [9.049, 3.585, 20.104], [4.676, 5.03, 15.296], [2.894, 0.14, 23.984], [5.174, 5.547, 19.9], [0.038, 1.895, 21.97], [2.567, 8.89, 22.169], [1.12, 0.192, 20.337], [9.29, 5.39, 23.558], [6.702, 3.64, 22.461], [5.287, 1.895, 21.977], [2.38, 0.388, 18.668], [1.066, 5.483, 18.348], [2.893, 7.14, 23.982], [10.484, 8.833, 19.816], [2.566, 5.39, 22.171], [7.882, 7.4, 16.314], [8.5, 2.133, 15.314], [8.608, 10.252, 16.482], [5.945, 10.244, 16.836], [3.971, 10.47, 19.855], [2.057, 7.959, 14.748], [1.81, 3.695, 9.761], [0.731, 3.171, 14.363], [5.336, 1.106, 13.345], [3.279, 0.376, 16.834], [6.363, 5.584, 18.289], [8.752, 1.256, 13.405], [8.885, 5.268, 18.25], [9.146, 8.605, 16.325], [2.709, 3.874, 16.468], [4.442, 9.58, 16.594], [6.235, 1.863, 18.308], [8.777, 2.017, 18.124], [1.205, 4.361, 13.427], [4.88, 2.624, 15.978], [6.373, 1.976, 12.239], [6.876, 5.458, 15.35]]}, "structure_after_r2SCAN": {"cell_angstrom": [10.5, 10.5, 29.0], "elements": "O O Si Si O O O O O Si O O O Si Si Si O O Si O Si O O Si O Si O Si O O O O O O O Si Si O Si O Si Si Si O O O Si Si O Si O O O O Si O O Si O O O O O O Si O O O O O Si O Hf O O O O Hf Hf Hf O O O O O Hf O Hf O Hf O O O O Hf Hf O O Hf O O O Hf Hf Hf O O O O Hf O O Hf O O Hf Hf O O O O O O O O Hf O Hf O O O O Hf O O O Hf Hf O Hf O O Hf O O Ca O O O Ca O O V O O O O V O V O O V Ca O Ca", "tags": "0101110001010011111010110011101101100000001000010100000110111011010100112212122211112121211122221212111212221122211211221221111211121221222112121111111111111111111111", "positions_angstrom": [[4.548, 9.423, 6.056], [9.849, 3.454, 9.142], [1.286, 8.733, 8.665], [0.659, 2.556, 9.523], [4.783, 9.848, 12.486], [3.779, 0.345, 10.153], [8.358, 1.677, 8.226], [8.595, 7.397, 7.519], [8.01, 4.345, 7.331], [4.453, 6.744, 10.043], [7.079, 8.586, 5.566], [0.656, 1.512, 10.809], [4.397, 6.359, 8.443], [4.321, 5.8, 6.946], [7.792, 1.51, 12.228], [3.686, 9.682, 11.302], [9.036, 8.963, 9.598], [1.676, 5.062, 14.674], [7.521, 6.722, 11.108], [0.946, 1.65, 8.208], [9.35, 7.5, 8.943], [2.76, 8.645, 7.977], [5.974, 1.424, 9.455], [8.423, 4.244, 12.801], [8.089, 6.135, 5.34], [7.242, 4.876, 5.987], [7.932, 0.353, 11.061], [4.386, 1.71, 9.527], [3.804, 1.704, 13.916], [6.336, 0.711, 5.084], [6.006, 6.706, 10.518], [3.839, 8.186, 10.59], [6.229, 2.314, 7.123], [8.315, 2.998, 11.757], [7.884, 3.918, 14.27], [0.662, 1.818, 6.597], [0.393, 9.435, 5.99], [3.767, 2.085, 8.058], [6.037, 2.273, 5.526], [2.039, 2.406, 6.021], [8.977, 3.139, 7.795], [6.831, 1.205, 8.124], [0.941, 10.447, 11.239], [0.237, 0.528, 5.691], [6.647, 10.227, 7.503], [4.456, 2.57, 5.385], [3.451, 2.866, 6.64], [8.71, 9.444, 11.12], [1.895, 8.942, 5.548], [2.987, 4.046, 10.789], [9.952, 2.892, 6.512], [6.951, 3.549, 5.014], [3.434, 4.455, 6.923], [9.718, 8.455, 5.397], [8.378, 7.651, 5.932], [4.164, 2.978, 10.512], [3.556, 5.562, 10.731], [3.227, 8.516, 6.403], [10.143, 9.714, 11.873], [2.332, 3.83, 12.261], [2.267, 10.047, 12.102], [3.613, 6.975, 6.076], [10.049, 4.664, 12.822], [7.645, 5.572, 12.234], [6.135, 9.835, 6.006], [8.632, 6.436, 9.943], [0.512, 7.299, 8.841], [7.878, 8.189, 11.763], [0.296, 9.447, 7.603], [5.799, 5.492, 6.38], [2.585, 4.7, 16.047], [1.346, 9.648, 9.916], [0.662, -0.394, 22.703], [4.497, 8.36, 22.224], [8.418, 6.625, 20.358], [-0.706, -0.39, 24.176], [0.458, 6.568, 20.557], [8.499, 1.355, 23.804], [0.661, 6.606, 22.702], [8.499, 8.354, 23.806], [6.527, 3.083, 16.703], [8.423, 9.923, 19.8], [5.713, -0.332, 20.518], [2.701, 1.734, 19.25], [4.542, 6.609, 24.182], [7.084, 6.509, 18.808], [7.354, -0.395, 24.232], [1.375, 3.157, 18.637], [1.774, 1.356, 22.42], [9.478, 4.807, 20.103], [3.343, 8.314, 15.376], [2.774, 4.515, 19.229], [-0.706, 6.609, 24.177], [7.354, 3.106, 24.231], [3.246, 8.354, 23.807], [5.91, 6.606, 22.708], [0.252, 1.35, 18.506], [-0.754, 4.862, 22.219], [1.794, 6.491, 18.892], [7.022, 1.356, 22.42], [9.66, 7.802, 15.522], [8.9, 7.683, 18.199], [6.845, 3.163, 18.643], [0.661, 3.106, 22.703], [4.541, 8.336, 20.051], [7.353, 6.605, 24.233], [4.542, -0.392, 24.181], [7.023, 4.857, 22.419], [5.941, 0.756, 14.927], [4.384, 1.228, 20.16], [7.024, 8.355, 22.42], [4.542, 3.108, 24.182], [3.246, 4.855, 23.808], [2.15, 6.046, 16.888], [0.36, 3.105, 20.521], [3.247, 1.355, 23.809], [6.808, -0.226, 18.412], [5.749, 6.59, 20.58], [-0.753, 8.36, 22.22], [4.496, 4.861, 22.225], [3.238, 6.735, 20.306], [-0.706, 3.107, 24.175], [2.101, 3.107, 24.231], [3.51, 7.99, 18.194], [6.186, 8.338, 18.821], [9.365, 1.324, 20.017], [0.864, 8.396, 18.746], [5.911, -0.395, 22.709], [5.388, 3.12, 20.482], [8.292, 3.057, 20.315], [4.115, 4.456, 15.694], [2.102, -0.394, 24.231], [4.43, 5.002, 20.151], [-0.754, 1.361, 22.218], [1.775, 8.356, 22.416], [0.348, -0.336, 20.58], [8.498, 4.856, 23.805], [5.91, 3.106, 22.708], [4.495, 1.361, 22.224], [1.632, -0.154, 18.929], [0.327, 4.937, 18.584], [2.101, 6.606, 24.23], [9.712, 8.301, 20.059], [1.774, 4.856, 22.418], [7.121, 6.863, 16.575], [8.016, 1.775, 15.455], [7.894, 9.689, 16.726], [5.165, 9.836, 16.992], [3.228, 9.937, 20.102], [1.328, 7.334, 15.108], [1.794, 3.693, 9.755], [0.712, 2.556, 14.103], [5.126, 0.849, 13.468], [2.462, -0.199, 17.074], [5.629, 5.017, 18.553], [8.493, 1.009, 13.541], [8.158, 4.778, 18.5], [8.405, 8.043, 16.576], [2.05, 3.323, 16.745], [3.681, 9.075, 16.814], [5.475, 1.405, 18.505], [8.039, 1.467, 18.37], [1.025, 3.943, 13.42], [4.402, 2.091, 16.185], [6.158, 1.782, 12.414], [6.303, 4.951, 15.513]]}, "run_times": ["melt and quench of 2 cells with the learned potential PET-MAD, 64 runs (166 atoms): 2,355 to 5,177 s each on 4 vCPUs (AMD EPYC, Intel Xeon).", "r²SCAN relaxation, 128 runs (166 atoms): 123 to 894 s each on 16 vCPUs (AMD EPYC, Intel Xeon).", "HSE06 single point, 4 runs (166 atoms): 862 to 1,132 s each on 16 vCPUs (Intel Xeon)."]}